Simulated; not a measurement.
{"formula": "La2YAu", "space_group": "P4mm", "property": "magnetic ground state among collinear orders", "method": {"name": "r²SCAN", "program": "dft", "known_error": "On metals with no moment on V to Ni or in an f shell in our tests, it told rightly whether a magnet has a net moment or is an antiferromagnet in 4 of 7, gave moments to 7 of 18 that have no magnetic order, and made weak magnets' moments several times too large. Its competing phases and elements may have used any of our builds. Put on one zero, their energies agreed within 0.13 meV per atom in nine of ten, but about one magnetic run in fifty ended in another state."}, "notes": ["The moments are spins alone, and a site's is that within a sphere whose radius is about 0.4 of its atom's shortest bond.", "A label such as La1 counts that element's sites, in the structure's order.", "The values with spin–orbit coupling rest on a further run, with no atom moved and the spins started along c. All the others leave it out.", "r²SCAN can give a metal moments that are too large, or that the real one lacks, and can choose the wrong order."], "caution": "Some of these results are doubtful; see the notes after them.", "values": {"magnetic_order": "antiferromagnetic", "kind_of_order_is_decided_in_this_method": true, "net_moment_μB_per_formula_unit": 0.0, "site_moments_μB": {"La1": [0.36, -0.36], "La2": [0.03, -0.03], "Y": [0.22, -0.22]}, "with_spin_orbit": {"sizes_of_spin_moments_μB": {"La": {"from": 0.03, "to": 0.36}, "Y": 0.21}}, "without_it_on_the_same_k_points": {"sizes_of_spin_moments_μB": {"La": {"from": 0.03, "to": 0.35}, "Y": 0.21}}, "list_of_orders": [{"order": "the ground state's order (spins opposed in none of the La1–Y pairs at 3.55 Å, none of the La1–La1 pairs at 3.72 Å, none of the La1–Y pairs at 5.15 Å and all at 5.34 Å)", "energy_meV_per_magnetic_atom": -10.1}, {"order": "spins opposed in all of the La1–Y pairs at 3.55 Å, none of the La1–La1 pairs at 3.72 Å, all of the La1–Y pairs at 5.15 Å and all at 5.34 Å", "energy_meV_per_magnetic_atom": 0}, {"order": "spins opposed in none of the La1–La1 pairs at 3.72 Å and all of the La1–Y pairs at 5.15 Å (0.4 μB on only half of the La and 0.2 μB on only half of the Y)", "energy_meV_per_magnetic_atom": 13.8}]}, "structure": {"cell": {"a": 3.707, "c": 8.953}, "sites": [["La", "1a", 0, 0, 0], ["La", "1b", 0.5, 0.5, 0.3056], ["Y", "1a", 0, 0, 0.5973], ["Au", "1b", 0.5, 0.5, 0.7703]], "relaxed_in": "r²SCAN", "starting_structure": "a calculated one from the Alexandria database"}, "ground_state": {"method": "r²SCAN", "program": "dft", "energy_above_hull_meV_per_atom": 56}, "notes_on_the_results": {"notes": ["By their coarse meshes of k-points, the list's energies can be several meV off.", "Spins are parallel out to 5.24 Å, and opposed in all of the La1–Y pairs at 5.35 Å and in none at 6.36 Å. The spins form (001) layers 3.6 to 5.3 Å apart, two up and two down.", "This is the lowest state found from 13 collinear starts. The list's distances and energies, per magnetic atom, are from rougher runs with fewer k-points, on the structure relaxed from parallel spins. With the two compared states relaxed and with the full k-points, this state lies 13.2 meV per magnetic atom below the state that parallel spins led to. Some spins of a parallel start turned over by themselves, so there is no relaxed parallel state to compare with. The list leaves out further states, from +33 up. The atoms that count as magnetic here are half of the La and all of the Y."]}}